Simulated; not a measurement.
{"formula": "Sc6CoGa5", "space_group": "Cmmm", "property": "magnetocrystalline anisotropy and orbital moments", "method": {"name": "r²SCAN with spin–orbit coupling, in the projected form, by second variation, summed by tetrahedra", "program": "dft", "known_error": "On 20 ferromagnetic metals in our tests, given their measured structures and orders, it had the measured easy direction for 16 and the anisotropy constant within a factor of two for 10, but another order can reverse its sign. r²SCAN has no unique form for spins that can tilt. On 60 random magnets with small cells, in the DFT code but with smearing, older PAW data and coarser k-meshes, the spin–orbit part in its multicollinear form, which we trust less, differed from the projected form's by a median of 21%, and had the other sign for 6. In the projected form, second variation came within 10% of self-consistent runs for 56 of the 58 of those that had both."}, "notes": ["The anisotropy is for 0 K, and includes the dipolar energy. We haven't tested the orbital moments against measurements.", "An element's sites are numbered as they come in the structure.", "The remaining notes are on the crystal's structure and ground state.", "r²SCAN puts the magnetic metals Cr, Fe and Co too low in energy beside many of their compounds, so one that has been made can seem unstable, most of all where that element is among its competing phases.", "r²SCAN can give a metal moments that are too large, or that the real one lacks, and can choose the wrong order."], "caution": "The crystal's structure or ground state is in some doubt; see the notes after the results.", "values": {"anisotropy_constant_MJ_per_m3": 0.0016, "anisotropy_energy_meV_per_magnetic_atom": 0.0022, "easy_axis": "b", "hard_axis": "a", "direction_is_clear_of_the_k_point_error": true, "spin_magnetisation_T": 0.07, "orbital_moments_μB": {"spins along b": {"Sc1": -0.005, "Co": 0.062}, "spins along c": {"Sc1": -0.003, "Co": 0.061}}}, "structure": {"cell": {"a": 4.683, "b": 14.07, "c": 6.636}, "sites": [["Sc", "4k", 0, 0, 0.2473], ["Sc", "8n", 0, 0.3356, 0.2448], ["Co", "2b", 0.5, 0, 0], ["Ga", "2c", 0.5, 0, 0.5], ["Ga", "4i", 0, 0.1611, 0], ["Ga", "4j", 0, 0.1684, 0.5]], "relaxed_in": "r²SCAN", "starting_structure": "a calculated one from the Alexandria database"}, "ground_state": {"method": "r²SCAN", "program": "dft", "energy_above_hull_meV_per_atom": 19, "magnetic_order": "ferromagnetic", "kind_of_order_is_decided_in_this_method": false}, "notes_on_the_results": {"notes": ["Spin–orbit coupling is added to the collinear state by second variation. In r²SCAN the spin moments within atomic spheres are Sc1 −0.08, Sc2 −0.05, Co 1.78, Ga1 0.03 μB.", "The easiest direction is b. Spins along c cost 0.0022 meV per magnetic atom more, and along a, the hardest, 0.0041. The barrier between the first two is K = 0.0016 MJ/m³, to within about 0.0004 from the k-points and how they are summed.", "In meV per magnetic atom, the energy along c less that along b is made of +0.0014 from spin–orbit coupling in second variation with smearing, +0.0003 from removing the smearing and +0.0005 from the dipolar fields between the atoms (without a sample's shape). Half the change in each element's spin–orbit energy is Sc +0.0006, Co +0.0001, Ga +0.0007. That splits what two elements cause together equally between them, and would add up to the first part if second order were exact.", "Orbital moments are means over a site's atoms, projected on orthogonalised (Löwdin) atomic orbitals, in second variation, and positive where parallel to the atom's spin.", "The anisotropy field 2|K|/M would be 0.060 T and the hardness 0.67, but no field, magnetic hardness or energy product is given as a value where μ₀M is under 0.2 T.", "The dipolar part is summed over the spin density of the run without spin–orbit coupling. It leaves out each atom's field on itself, taking an atom to be all the points that lie nearest to it. With touching spheres as the atoms, it would be +0.0007 meV per magnetic atom, in place of +0.0005.", "In its projected form, r²SCAN sees the spin density only along the direction that is being tested, so a tilt of the spins away from that direction has no exchange field.", "The finest k-mesh has 2,400 points. The directions' energies are summed on it by tetrahedra, which have no smearing but converge more slowly with the k-mesh. The density, the spin and orbital moments and the elements' shares have a Gaussian smearing of 0.1 eV. The PAW data and the cutoff, of 561 eV, are the defaults of the DFT code.", "The remaining notes are on the crystal's structure and ground state.", "The magnetic order is undecided, since the lowest states are too close to rank with confidence."]}, "run_times": {"this_property": ["r²SCAN single point (12 atoms, 300 k-points, spin-polarised): 38 s on 8 vCPUs (Intel Xeon).", "NumPy and SciPy, dipolar sum over the spin density: 8 s on 8 vCPUs (Intel Xeon).", "r²SCAN single point with force-theorem magnetic anisotropy, continued from the converged state (12 atoms, 300 k-points, 2,400-point k-mesh for the non-self-consistent bands, spin-polarised): 5.6 min on 8 vCPUs (Intel Xeon).", "Together these used 51 vCPU-minutes."]}}